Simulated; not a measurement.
{"formula": "Sc3Ni2Ga7", "space_group": "Cmmm", "property": "relaxed structure and formation energy", "method": {"name": "r²SCAN", "program": "dft", "known_error": "On alloys and other crystals with few anions or none in our tests, it missed measured formation enthalpies by 0.05 eV per atom and volumes by 1.5% on average. Its competing phases and elements may have used any of our builds. Put on one zero, their energies agreed within 0.13 meV per atom in nine of ten, but about one magnetic run in fifty ended in another state."}, "notes": ["A learned potential took the relaxation's first steps, and DFT finished it. No distortion of lower symmetry was looked for, except any that an order of spins or orbitals brings, so the crystal may be unstable against one.", "The hull is built from a list of measured and predicted phases of these elements, in the same method. Most of those were relaxed by a learned potential and then loosely by DFT, which in a few left the potential's cell as it was.", "In our tests the cohesive energies of 22 transition metals missed by 0.4 eV per atom on average, and a compound carries its elements' errors in proportion.", "The states at the Fermi level are averaged over about 0.1 eV.", "A label such as Sc1 counts that element's sites, in the structure's order.", "The formation energy is relative to hcp Sc (ferromagnetic in r²SCAN, unlike the real metal; the moments lower that metal by about 40 meV per Sc atom), ferromagnetic fcc Ni and α-Ga.", "Our list of phases has no other structure of this formula, so none was compared."], "values": {"formation_energy_eV_per_atom": -0.584, "energy_above_hull_meV_per_atom": 52, "cohesive_energy_eV_per_atom": 4.02, "band_gap_eV": 0.0, "states_at_fermi_level_per_eV_per_atom": 0.45, "unenhanced_sommerfeld_coefficient_mJ_per_K2_per_mol_of_atoms": 1.05, "density_g_per_cm3": 6.18, "volume_Å3_per_atom": 16.56, "magnetic_order": "none", "dimensions_of_bonding": 3, "is_polar": false, "nearest_neighbours_Å": {"Ni–Ga": 2.28, "Sc–Ga": 2.82}, "neighbours": {"Sc1": "12 Ga (4 at 2.82, 4 at 2.89 and 4 at 2.90 Å)", "Sc2": "10 Ga at 3.00 to 3.17 Å and 4 Ni at 3.09 Å", "Ni": "5 Ga (1 at 2.28, 2 at 2.31 and 2 at 2.33 Å) and 4 Sc at 3.09 Å", "Ga1": "4 Sc at 2.82 Å and 8 Ga (4 at 2.89 and 4 at 2.90 Å) [cuboctahedron]", "Ga2": "1 Ni at 2.28 Å, 2 Ga at 2.43 Å and 6 Sc (4 at 3.00 and 2 at 3.10 Å)", "Ga3 and Ga4": "2 Ni at 2.31 to 2.33 Å (118 to 119° apart), 6 Ga at 2.82 to 2.90 Å and 4 Sc at 2.89 to 3.17 Å [distorted cuboctahedron]"}, "shortest_distances_of_other_pairs_Å": {"Sc–Sc": 3.94, "Ni–Ni": 3.97}, "lowest_mixture_of_other_formulas": [{"formula": "Sc3NiGa5", "space_group": "P-62m", "share_of_atoms": 0.696, "formation_energy_eV_per_atom": -0.721, "structure_is_by_analogy": true}, {"formula": "Ni2Ga3", "space_group": "P-3m1", "share_of_atoms": 0.179, "formation_energy_eV_per_atom": -0.426, "structure_is_from": "the Materials Project"}, {"formula": "ScNiGa5", "space_group": "P4/mmm", "share_of_atoms": 0.125, "formation_energy_eV_per_atom": -0.466, "structure_is_from": "the Materials Project"}], "energy_above_that_mixture_meV_per_atom": 52}, "structure": {"cell": {"a": 4.005, "b": 24.995, "c": 3.972}, "sites": [["Sc", "2a", 0, 0, 0], ["Sc", "4j", 0, 0.318, 0.5], ["Ni", "4i", 0, 0.1313, 0], ["Ga", "2c", 0.5, 0, 0.5], ["Ga", "4i", 0, 0.2226, 0], ["Ga", "4i", 0, 0.416, 0], ["Ga", "4j", 0, 0.0838, 0.5]], "relaxed_in": "r²SCAN", "before_relaxation": {"source": "a calculated one from the Alexandria database", "space_group": "P2/m", "cell": {"a": 4.055, "b": 3.966, "c": 12.855, "beta": 98.93}, "sites": [["Sc", "1a", 0, 0, 0], ["Sc", "2n", 0.3182, 0.5, 0.6391], ["Ni", "2m", 0.1295, 0, 0.264], ["Ga", "1e", 0.5, 0.5, 0], ["Ga", "2m", 0.2228, 0, 0.445], ["Ga", "2m", 0.4175, 0, 0.8318], ["Ga", "2n", 0.0825, 0.5, 0.1655]]}}, "notes_on_the_results": {"notes": ["The crystal's relaxation began in space group P2/m with 12 atoms in the primitive cell, and ended within 0.03 Å of the higher symmetry of space group Cmmm.", "No lower state came from starting with parallel or opposed spins."]}, "run_times": {"relaxation_and_ground_state": ["The learned potential PET-OMat, first guess at the structure, which DFT may not use (12 atoms): 7 s on 4 vCPUs (Intel Xeon).", "r²SCAN single point, 3 runs (12 atoms): from 10 s (50 k-points, spin-polarised) to 13 s (168 k-points, light settings) on 4 vCPUs (AMD EPYC), summing to 34 s.", "r²SCAN single point, 8 runs (spin-polarised, light settings): from 9 s (12 atoms, 168 k-points) to 21 s (24 atoms, 84 k-points) on 16 vCPUs, summing to 2.1 min.", "r²SCAN relaxation, 2 runs (12 atoms): 10 s (196 k-points, 7 steps) and 14 s (432 k-points, 3 steps) on 16 vCPUs.", "r²SCAN single point with band energies (12 atoms, 240 k-points, bands at 314 k-points): 13 s on 16 vCPUs (Intel Xeon).", "Together these used 46 vCPU-minutes."]}}